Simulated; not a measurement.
{"formula": "Ba3SrZn2W2O12", "space_group": "R3m", "property": "point defect", "of": {"defect": "Ba vacancy", "site": ["Ba", "3a", 0, 0, 0.2499]}, "method": {"name": "HSE06 supercell at one k-point, with the atoms held where r²SCAN left them after a search in PBEsol, and corrected for its size", "program": "VASP 6.6.1, with our DFT code for the band gap and the permittivities, and pydefect 0.10.1 for the correction"}, "notes": ["At a charge of 0 or above, the vacancy's holes can bond the anions around it in many ways. So further starting structures brought those anions together, or moved one towards the empty site. The most promising new structures, if any, were also relaxed in r²SCAN, and count where it finds them clearly lower. A still lower one isn't ruled out.", "Only the nearest neighbours are listed, so longer bonds may be left out.", "In such a compound of W, HSE06's gap may be too wide as well as too narrow, and the levels' depths err with it.", "The remaining notes are on the crystal's structure and ground state.", "In a wide-gap oxide of Ti, V, Nb, Ta, Mo or W, the gap in r²SCAN is typically 0 to 15% below the measured edge of absorption, by our tests."], "caution": "Some of these results are doubtful; see the notes after them.", "structure": {"cell": {"a": 5.716, "c": 27.984}, "sites": [["Ba", "3a", 0, 0, 0], ["Ba", "3a", 0, 0, 0.2499], ["Ba", "3a", 0, 0, 0.4997], ["Sr", "3a", 0, 0, 0.7498], ["Zn", "3a", 0, 0, 0.1246], ["Zn", "3a", 0, 0, 0.6251], ["W", "3a", 0, 0, 0.3756], ["W", "3a", 0, 0, 0.8739], ["O", "9b", 0.1576, 0.8424, 0.8339], ["O", "9b", 0.1599, 0.8401, 0.3362], ["O", "9b", 0.1745, 0.8255, 0.0816], ["O", "9b", 0.1748, 0.8252, 0.5806]], "relaxed_in": "r²SCAN", "starting_structure": "a calculated one from the Materials Project"}, "values": {"host_band_gap_eV": 4.48, "stable_charges": null, "transition_levels": [{"charges": "+4/+2", "above_valence_band_eV": null, "below_conduction_band_eV": null}, {"charges": "+2/-2", "above_valence_band_eV": 1.14, "below_conduction_band_eV": 3.35}]}, "ground_state": {"method": "r²SCAN", "program": "our DFT code", "energy_above_hull_meV_per_atom": 6, "magnetic_order": "none"}, "notes_on_the_results": {"notes": ["Charges from +4 to −2 were calculated, in a supercell of 60 atoms whose images lie 9.9 Å apart. There, at one mean-value k-point, away from Γ, VASP relaxed 41 defect structures with PBEsol, and then, with r²SCAN, the best at each charge that the defect held. A relaxation stops, often at its first step in the second functional, once it is predicted to gain under 4 meV more in the first or 8 meV in the second, and that gain is counted. One that runs out of steps may have up to 50 meV left. The size correction (after Kumagai and Oba) uses a static permittivity of 34 to 36 by axis. Of three sites it is on the one that is lowest at a charge of −2, by 0.14 and 0.17 eV in PBEsol. Its other charges were started only there, and on another site its levels may differ.", "VASP then ran HSE06 on six of the defect's structures and on the perfect cell, with the atoms held. Those are the states that were stable in r²SCAN or might become so, and the hybrid hasn't tested any other charge. The valence-band top is the perfect cell's highest level, moved by r²SCAN's step from its k-point to the true top, and the gap of 4.5 eV is HSE06's by our DFT code. These values leave out spin–orbit coupling, which narrows the ground state's gap by 0.09 eV.", "As the Fermi level rises through the gap, the defect's charge seems to go from +4 to +2, then −2. (+4/+2) isn't settled: at a charge of +3, its electron might trap itself in so polar a crystal, and no distortion that would trap it was calculated. Whatever that state's energy, the charges +4 and +2 cross 0.09 eV above the valence-band top and 4.39 eV below the conduction-band bottom. The charge of +2 may not be stable at all, since the state at a charge of +3 may lie lower. (+2/−2) lies 1.14 eV above the valence-band top and 3.35 eV below the conduction-band bottom. It takes more than one electron at once (negative U), and there the charge +1 lies 0.40 eV higher, 0 lies 0.38 eV higher and −1 lies 0.30 eV higher.", "Counting from the valence-band top, the study from r²SCAN's energies, in the same gap, has (+4/+2) unsettled at 0.06 eV; (+2/−2) at 1.04 eV.", "At a charge of −2, its 12 nearest O (at first 2.86 to 2.89 Å away) move about 0.05 Å outwards. At a charge of +2, one O atom nearby moves 2.6 Å, into the empty site, and then has 2 O at 1.48 Å, while one other O atom moves 2.0 Å towards the site. At a charge of +4, one O atom nearby moves 2.5 Å, into the empty site, and then has 2 O at 1.41 to 1.58 Å, while one other O atom moves 2.2 Å towards the site, and 4 atoms have between them formed 3 O–O bonds of 1.41 to 1.58 Å.", "At a charge of +1, HSE06 leaves a force of 1.9 eV/Å, net of any in the perfect cell, on an atom of a localised state that misses being stable by 0.40 eV, so that state might gain up to some tenths of an eV by relaxing."], "on_the_method": {"known_error": "This sort of defect wasn't checked systematically, but donors' levels deeper than 0.1 eV were 0.3 eV from measured ones on average, and anion vacancies' 0.5 eV."}}, "run_times": {"this_property": ["Our DFT code, r²SCAN single point (20 atoms, 32 k-points): 15 s on 4 vCPUs (Intel Xeon).", "Our DFT code, HSE06 single point with band energies (20 atoms, 25 k-points, bands at 3 k-points): 63 s on 16 vCPUs (AMD EPYC).", "Our DFT code, r²SCAN single point with band energies (20 atoms, 108 k-points, bands at 4 k-points): 24 s on 4 vCPUs (Intel Xeon).", "Our DFT code, r²SCAN DFPT Γ-point phonons, permittivity and Born charges with their ground state (20 atoms, 32 k-points, further k-points of its own for the field's response): 41 s on 16 vCPUs (AMD EPYC).", "pydefect, finite-size charge corrections, 48 runs: 2 to 3 s each on 4 vCPUs, summing to 1.7 min.", "Its runs, timed or not, include those on the perfect crystal, and the semilocal search for the defect's structures."]}}